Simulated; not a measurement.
{"formula": "Ba2BiInO6", "space_group": "Fm-3m", "property": "dielectric response", "method": {"name": "r²SCAN perturbation theory, at 0 K", "program": "dft", "known_error": "In our tests against measurements, in r²SCAN, electronic permittivities were typically 5% off (81 crystals)."}, "notes": ["The remaining notes are on the crystal's structure and ground state.", "The ground state's two gaps alone don't show whether spin–orbit coupling has inverted the bands.", "The gap of an oxide of Zn, Cd, In or tetravalent Sn in r²SCAN is often half the real one."], "caution": "Some of these results are doubtful; see the notes after them.", "values": {"static_permittivity": null, "electronic_permittivity": null, "ionic_permittivity": null, "refractive_index": null, "principal_refractive_indices": null, "birefringence": null, "reflectance_below_the_gap": null, "electronic_polarisability_Å3_per_formula_unit": null, "static_permittivity_tensor": null, "electronic_permittivity_tensor": null, "born_charges_e": null, "infrared_active_frequencies_cm-1": null, "permittivity_that_each_adds": null, "other_optical_frequencies_cm-1": null, "highest_polar_longitudinal_frequency_cm-1": null}, "structure": {"cell": {"a": 8.463}, "sites": [["Ba", "8c", 0.25, 0.25, 0.25], ["Bi", "4a", 0, 0, 0], ["In", "4b", 0.5, 0.5, 0.5], ["O", "24e", 0.247, 0, 0]], "relaxed_in": "r²SCAN", "starting_structure": "a calculated one from the Materials Cloud three-dimensional crystals database, as copied in the data set Massive Atomic Diversity"}, "ground_state": {"method": "r²SCAN", "program": "dft", "energy_above_hull_meV_per_atom": 0, "magnetic_order": "none"}, "notes_on_the_results": {"notes": ["The numbers that follow are only as calculated, and are too unsure to count as results. In r²SCAN the gap is only 0.08 eV, which is too small for us to rely on the response to a field.", "Electronic permittivity ε∞, with the ions held: 5.71. Well below the gap and above the vibrations, the mean gives a refractive index of 2.389. The least direct gap is only 0.08 eV in r²SCAN, whose gaps are usually too narrow, and spin–orbit coupling is left out, so the electronic permittivity and the figures that follow from it may be far off.", "Born charges in e, as means over directions: Ba +2.70, Bi +4.59, In +4.07, O −2.35 (principal values −3.58, −1.73 and −1.73).", "The static permittivity is too unsure to count as a result. A vibration at Γ is imaginary, at 124i cm⁻¹, so in r²SCAN the crystal would distort, unless zero-point motion or heat holds it. The ions' response holds only at a minimum. Moving the atoms along the vibration at 124i cm⁻¹ would lower the space group to I4/m, R-3 or C2/m, or further, depending on how its components are combined. As calculated, the static permittivity would be 26.5.", "Optical vibrations at Γ, without the longitudinal shift, in cm⁻¹: 124i (×3), 96 (×3), 99* (×3), 170 (×3), 190* (×3), 232* (×3), 300 (×3), 444 (×2), 586* (×3), 698. Those marked * are infrared-active. The lowest optical vibration's kinetic energy is 100% O, and the highest one's 100% O. With the field that a long polar wave brings, the polar vibrations reach 663 cm⁻¹ at most, so the highest frequency is still the 698 of one that isn't polar.", "Spin–orbit coupling may invert the bands, and these values, which leave it out, could then be far off."]}, "run_times": {"this_property": ["r²SCAN DFPT Γ-point phonons, permittivity and Born charges with their ground state (10 atoms, 7×7×7 k-mesh, 7×7×7 k-mesh for the density and further k-points of its own for the field's response): 79 s on 16 vCPUs (Intel Xeon)."]}}